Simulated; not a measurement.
{"step": "TiCpCl3* + Al(CH3)3* → Al(CH3)3Cl* + TiCpCl2*", "abbreviations": {"Cp": "cyclopentadienyl, C5H5"}, "face": "Al₃Ti(110)", "about": "Part of a network of reactions for the thermal atomic layer deposition of Al3Ti on itself. The slab was cut from the crystal at rev-vdW-DF2's lattice (a = 3.833, c = 8.610 Å), and is 8.1 Å thick, with its lowest 57% of atoms held and Al outermost. In rev-vdW-DF2 it had the lowest surface energy of 23 endings of 9 low-index faces that aren't polar, each in its smallest cell, at chemical potentials midway between those of the film's equilibria with its two neighbouring solids. In rev-vdW-DF2's tests of this slab with Cl, CO and an adatom, a finer k-mesh than the energies' moved an energy of adsorption by up to 0.03 eV (1.9%), a wider cell (where the site was the same) by 0.007 eV (0.5%), and more held layers by 0.07 eV (4.5%), where the percentages are of those energies' mean size.", "method": "Plane-wave PAW DFT in our DFT code. rev-vdW-DF2 made the structures and vibrations, from starts that learned potentials proposed, and r²SCAN+rVV10, optB88-vdW and RPBE are single points on those structures. optB88-vdW is close kin to rev-vdW-DF2, so their agreement shows little, and RPBE has no dispersion, so it binds large fragments too weakly. A star marks what is adsorbed. Each fragment is alone in its cell on a clean face, where a film that grows is crowded and rough. Energies are electronic, with no zero-point energy unless they say so. The slab is Al88Ti24, with its lowest 64 atoms held, in a cell of 1.87 nm² by 27.5 Å, with a dipole correction. Its k-mesh is 2×2 shifted for structures and 2×2 shifted for energies, which are extrapolated from a Gaussian smearing of 0.2 eV. Each energy had a search for lower electronic states. rev-vdW-DF2's also tested for a magnet, and the other methods have spin only where it found one. Wavenumbers are with the slab held still, so by the reduced mass the stretch of a bond to one of its atoms is too low, by up to about half where that atom is much the lighter. Reactants and products are each at their lowest found, and apart, from runs that aren't among those timed here. For a metal complex that any cycle doses, a whole silane, H2, O2, O3 and N2O, that is only among the forms in which it lands from the gas. Atoms count as bonded within 1.22 times the sum of their covalent radii plus 0.1 Å, and hollows of different stacking aren't told apart.", "search": "The learned potential PET-MAD began 36 scans and 80 guesses with the bonds half made, and refined the lowest. Another learned potential climbed from 32 copies of the lowest tops. DFT tried 3 of the lowest paths, and a lower one may exist. Moves between sites and conformers are taken to be faster than the step. One calculator jumped between all these structures, which is the likely cause of any warning on its trajectory's energy.", "known_errors": ["Against 15 barriers of small molecules on Ru, Rh, Ir and NiAl, derived from measurements (three are those of functionals that match molecular beams, one of them RPBE), the mean absolute error was 0.41 eV (46% of the mean size) in rev-vdW-DF2, 0.50 (55%) in r²SCAN+rVV10, 0.35 (39%) in optB88-vdW and 0.16 (18%) in RPBE. On average rev-vdW-DF2 put the 7 from the gas 0.56 eV (77%) too low, the 5 splittings on the surface 0.29 eV (31%) too low and the 3 recombinations 0.28 eV (22%) too high. In rev-vdW-DF2, 29 differences between them of over 0.2 eV (0.87 on average) were 58% off, and 86% had the right sign. So rev-vdW-DF2 missed our pass mark (0.2 eV and 25%, with differences under 50% off and 85% right in sign). RPBE met it. Trends between faces are barely tested. No measured case had a halogen, a precursor or a large ligand, or was on Mo or a silicide.", "In all 26 whole reactions that were checked against tabulated enthalpies (of metal halides, carbonyls and RuO₄), all four methods put the way from the gaseous precursor to the film too far uphill, by a mean 1.6 to 1.9 eV a molecule (47% to 57% of the mean size). Their spread doesn't show this error, and how it's shared among the steps is unknown.", "A random 162 steps were searched again on PET-MAD alone, about three times as hard and from another seed. In rev-vdW-DF2 its top was over 0.1 eV lower (about 14% of a typical barrier) in 24, and that much higher in 11. Only 10 of the lower ones were converged saddles that lead to the products, and those were at most 0.5 eV lower.", "As a test of the program alone, VASP made r²SCAN+rVV10 single points on the same structures for 1099 steps of smaller fragments without spin. Its barriers differed from our DFT code's by a mean 0.004 eV (0.6% of their mean size), and by at most 0.03."], "outcome": "On the lowest proposed path DFT couldn't converge this step's saddle, so the barrier is only an estimate, which may be too high or too low. The top is no stationary point: DFT relaxed it with its reacting coordinates held where PET-MAD's path was highest, and with springs on any other bond within the adsorbate that was about to part. Its distances from the slab were held too, as a first relaxation slid away from that point or was otherwise unsound. ", "reaction_energy_eV": {"rev-vdW-DF2": -0.61, "r²SCAN+rVV10": -0.5, "optB88-vdW": -0.62, "RPBE": -0.39, "range": "0.23 eV, 43% of their mean size (0.12 eV without RPBE)", "signs": "agree"}, "in_rev-vdW-DF2": {"apart": {"TiCpCl3*": "Cl to 1 Al (×2)", "Al(CH3)3*": "Al to 2 Al and 1 Ti; C to 1 Al (×2)", "Al(CH3)3Cl*": "C to 1 Al; Cl to 1 Al", "TiCpCl2*": "Ti to 4 Al and 1 Ti; Cl to 1 Al (×2)"}, "at_the_top": {"bonds_to_the_slab_Å": {"Cl12–Al(s)": [2.44], "Cl14–Al(s)": [2.63], "Al15–Al(s)": [2.63, 2.64, 3.17], "Al15–Ti(s)": [2.83], "C20–Al(s)": [2.19], "C24–Al(s)": [2.19]}, "own_bonds_Å": {"Ti1–C2": 2.35, "Ti1–C4": 2.34, "C2–C4": 1.41, "Ti1–C6": 2.27, "C4–C6": 1.42, "Ti1–C8": 2.26, "C6–C8": 1.42, "Ti1–C10": 2.31, "C2–C10": 1.42, "C8–C10": 1.42, "Ti1–Cl12": 2.36, "Ti1–Cl13": 2.41, "Ti1–Cl14": 2.38, "Al15–C16": 2.0, "Al15–C20": 2.2, "Al15–C24": 2.2}, "bader_charge_e": -1.81, "bader_charges_e": {"Ti1": 1.66, "C2": -0.12, "C4": -0.12, "C6": -0.16, "C8": -0.15, "C10": -0.14, "Cl12": -0.76, "Cl13": -0.7, "Cl14": -0.75, "Al15": 1.55, "C16": -0.69, "C20": -0.91, "C24": -0.92}, "work_function_eV": {"clean": 4.31, "with_it": 3.81}, "d_band_centre_of_the_bonded_atoms_when_clean_eV": 1.23, "moment_of_the_cell_μB": 0.73, "largest_move_of_a_slab_atom_Å": 0.18, "wavenumbers_cm-1": "32i 20 28 35 45 49 53 66 69 92 95 97 117 124 138 144 154 160 168 176 189 228 232 239 240 276 291 332 346 390 395 398 501 537 578 594 599 603 635 647 666 786 792 812 821 829 874 900 1004 1009 1054 1057 1122 1189 1196 1207 1250 1351 1362 1374 1377 1385 1391 1396 1398 1422 1427 2883 2892 2896 2931 2935 2944 2964 3024 3030 3136 3139 3151 3152 3162"}}, "notes": ["TiCpCl3* is taken as it lands from the gas, with no full bond from its Ti to the slab. A form with one may be much lower, and may be the one in which it lands on another face.", "Whatever has over nine atoms other than H is in a wider cell than the rest. Each energy is taken against its own cell's clean slab."], "doubts": ["Some of these results are doubtful; see the notes after them."], "notes_on_the_results": {"doubts": ["TiCpCl3* has a moment in r²SCAN+rVV10 that differs from rev-vdW-DF2's by over 2 μB, so that energy may include the slab's own magnetism.", "TiCpCl2* has a moment in r²SCAN+rVV10 that differs from rev-vdW-DF2's by over 2 μB, so that energy may include the slab's own magnetism."]}, "run_times": ["a search for a fragment's poses with the learned potential PET-MAD (126 atoms): 794 s on 16 vCPUs (AMD EPYC).", "a search for a step's saddles with the learned potential PET-MAD (139 atoms): 8,155 s on 16 vCPUs (Intel Xeon).", "rev-vdW-DF2 search for a saddle and its ends in our DFT code, with the learned potential PET-MAD choosing the steps (139 atoms): 8,145 s on 16 vCPUs (Intel Xeon).", "rev-vdW-DF2 relaxation of a slab in our DFT code (112 atoms): 39 s on 16 vCPUs (AMD EPYC).", "rev-vdW-DF2 single point on a slab in our DFT code, with a search for lower electronic states, 3 runs (112 to 139 atoms): 21 to 779 s each on 16 vCPUs (AMD EPYC, Intel Xeon).", "r²SCAN+rVV10 single point on a slab in our DFT code, with a search for lower electronic states, 2 runs (112 to 139 atoms): 121 to 1,943 s each on 16 vCPUs (AMD EPYC, Intel Xeon).", "optB88-vdW single point on a slab in our DFT code, with a search for lower electronic states, 2 runs (112 to 139 atoms): 41 to 300 s each on 16 vCPUs (AMD EPYC, Intel Xeon).", "RPBE single point on a slab in our DFT code, with a search for lower electronic states, 2 runs (112 to 139 atoms): 27 to 392 s each on 16 vCPUs (AMD EPYC, Intel Xeon).", "searches for saddles and their ends with a learned potential, and not DFT (139 atoms): 38 s on one shared H100.", "rev-vdW-DF2 relaxation of a held top in our DFT code, with the learned potential PET-MAD choosing the steps (139 atoms): 312 s on 16 vCPUs (Intel Xeon).", "rev-vdW-DF2 force constants of an adsorbate by finite differences in our DFT code, 5 runs (139 atoms): 1,073 to 5,051 s each on 16 vCPUs (AMD EPYC, Intel Xeon)."]}